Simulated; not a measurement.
{"formula": "RbKLi2S2", "space_group": "P4mm", "property": "refractive index and optical absorption", "method": {"name": "r²SCAN by independent particles, moved to HSE06's gap, without excitons, local fields, phonons or spin–orbit coupling", "program": "dft", "known_error": "In our tests on 54 crystals with direct gaps over 1.2 eV, it missed the refractive index measured below the gap by 3% on average, while Abbe numbers were about a quarter too high, and absorption near the edge was often only half the measured."}, "notes": ["The onsets share the error of HSE06's gap. In our tests on 150 semiconductors to which it gave 1 to 4 eV, HSE06 missed the measured gap by 0.3 eV on average, and was up to about 1 eV too narrow in ionic ones.", "The remaining notes are on the crystal's structure and ground state.", "The gap in r²SCAN is typically 20 to 30% too narrow, by our tests."], "values": {"refractive_index_at_long_wavelengths": 1.9, "electronic_permittivity": 3.59, "refractive_index_at_589_nm": 1.96, "refractive_index_at_589_nm_by_polarisation": {"across c": 1.95, "along c": 1.97}, "birefringence_at_long_wavelengths": 0.016, "birefringence_at_589_nm": 0.02, "abbe_number": 21, "onset_of_direct_absorption_at_1_per_μm_eV": 4.0, "onset_above_band_gap_eV": 0.09, "onset_of_direct_absorption_at_10_per_μm_eV": 4.62, "direct_absorption_at_589_nm_per_μm": 0, "efficiency_of_an_ideal_solar_cell_0.5_μm_thick_by_direct_absorption_percent": 0.0}, "structure": {"cell": {"a": 4.358, "c": 7.16}, "sites": [["Rb", "1a", 0, 0, 0], ["K", "1b", 0.5, 0.5, 0.3233], ["Li", "2c", 0.5, 0, 0.6526], ["S", "1a", 0, 0, 0.4696], ["S", "1b", 0.5, 0.5, 0.8299]], "relaxed_in": "r²SCAN", "starting_structure": "a calculated one from the Open Quantum Materials Database"}, "ground_state": {"method": "r²SCAN", "program": "dft", "energy_above_hull_meV_per_atom": 5, "magnetic_order": "none"}, "notes_on_the_results": {"notes": ["Every transition is moved up by 0.43 eV, which makes the least direct gap 3.97 eV, as in HSE06. The band gap in HSE06 is 3.91 eV, and without phonons nothing is absorbed between the two.", "The transition across r²SCAN's least direct gap, at Γ, is allowed: its Kane energy 2|p|²/m is 3.87 eV, as a mean over polarisations (5.8 across c and 0.00 along c). That is summed over the 2 transitions within about 0.03 eV of the lowest.", "Some polarisation reaches 1 per μm at 3.99 eV, and at 4.22 eV all of them do, a spread of 0.23 eV. By axis, it is first reached at 3.99 eV across c and 4.22 eV along c.", "Up to 11 eV, the mean ε₂, smoothed by 0.1 eV, has peaks of 5.2 at 5.8 eV and 8.9 at 7.2 eV."]}, "run_times": {"this_property": ["HSE06 single point with band energies (6 atoms, 75 k-points, bands at 2 k-points): 8 s on 16 vCPUs (AMD EPYC).", "r²SCAN single point with independent-particle optics (6 atoms, 128 k-points, 44 bands, k·p interpolation between the k-points): 25 s on 4 vCPUs (Intel Xeon).", "r²SCAN single point with independent-particle optics (6 atoms, 128 k-points, 1 k-point for the optics, 14 empty bands): 9 s on 4 vCPUs (Intel Xeon).", "Together these used 4.4 vCPU-minutes."]}}